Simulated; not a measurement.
{"series": "Films of ZrNi2Si2 (ThCr2Si2 type) with diffuse faces", "what_changes": "the face and the current's direction", "about": "These values are gathered from the members' own records, and the series may have further members that aren't given here. A pair of members is compared in the methods that have both. The methods disagree on it if two put it in opposite orders, each by more than any stated margin, and it's otherwise too close to tell if one is within that margin. Signs are counted likewise. A percentage is null where the mean size is within the margin. Agreement between methods doesn't show that they're right.", "quantities": [{"quantity": "the resistivity at 10 nm and 295 K, in µΩ cm", "methods_and_checks": ["Plane-wave PAW DFT, on perfect crystals, each at its functional's own 0 K lattice. Each film or square line is a flawless single crystal at 295 K, with the bulk's bands, and with walls that are assumed to scatter every electron diffusely. Grain boundaries, liners, surface states and confinement are left out, so the narrowest widths only show that model's limit. It's solved in the relaxation-time approximation, in which each state takes the transport time of the nearest patch of the Fermi surface in the bulk's full Boltzmann solution for scattering by phonons. A mean is over 192 evenly spread orientations, as for long grains in series. This model passed its lab check on elemental metals' films. With diffuse faces the main method differed from 16 measured rises in resistivity of thin single-crystal films, of 6 elemental metals and nearly all from one laboratory, by 39% on average (12 too low), where our limit for passing is 50%, and gave about half of the one magnet's. It differed from 12 less certain values by a factor of 1.5 on average. An earlier study of this model missed a stricter limit on more films. Lines are unchecked. No compound has a firm check. The indices count a conventional cell whose a, b and c are 3.75, 3.75 and 9.65 Å."], "members": [{"member": "(001), with the current along [100]", "r²SCAN": 22.6, "PBEsol": 21.8, "RPBE": 24.0, "r²SCAN with spin–orbit coupling": 22.6}, {"member": "(001), with the current at right angles to [100]", "r²SCAN": 22.6, "PBEsol": 21.8, "RPBE": 24.0, "r²SCAN with spin–orbit coupling": 22.6}, {"member": "(100), with the current along [010]", "r²SCAN": 21.5, "PBEsol": 20.8, "RPBE": 22.8, "r²SCAN with spin–orbit coupling": 21.6}, {"member": "(100), with the current at right angles to [010]", "r²SCAN": 11.5, "PBEsol": 11.4, "RPBE": 12.4, "r²SCAN with spin–orbit coupling": 11.6}, {"member": "(110), with the current along [1-10]", "r²SCAN": 20.1, "PBEsol": 19.5, "RPBE": 21.5, "r²SCAN with spin–orbit coupling": 20.2}, {"member": "(110), with the current at right angles to [1-10]", "r²SCAN": 12.2, "PBEsol": 12.2, "RPBE": 13.1, "r²SCAN with spin–orbit coupling": 12.3}, {"member": "(101), with the current along [010]", "r²SCAN": 22.7, "PBEsol": 22.0, "RPBE": 24.1, "r²SCAN with spin–orbit coupling": 22.8}, {"member": "(101), with the current at right angles to [010]", "r²SCAN": 13.1, "PBEsol": 13.0, "RPBE": 14.0, "r²SCAN with spin–orbit coupling": 13.1}, {"member": "(111), with the current along [1-10]", "r²SCAN": 20.0, "PBEsol": 19.4, "RPBE": 21.4, "r²SCAN with spin–orbit coupling": 20.1}, {"member": "(111), with the current at right angles to [1-10]", "r²SCAN": 12.3, "PBEsol": 12.2, "RPBE": 13.2, "r²SCAN with spin–orbit coupling": 12.3}], "agreement": {"margin": 0.2, "all methods": {"on_each_member's_sign": {"agree": 10, "disagree": 0}, "on_each_pair's_order": {"agree": 40, "disagree": 0, "too_close_to_tell": 5}}, "PBEsol against r²SCAN": {"on_each_member's_sign": {"agree": 10, "disagree": 0}, "on_each_pair's_order": {"agree": 40, "disagree": 0, "too_close_to_tell": 5}, "mean_difference": -0.45, "mean_absolute_difference_as_percent_of_the_mean_size": 2.5, "mean_absolute_difference_in_changes_between_members_as_percent_of_their_mean_size": 6.7}, "RPBE against r²SCAN": {"on_each_member's_sign": {"agree": 10, "disagree": 0}, "on_each_pair's_order": {"agree": 40, "disagree": 0, "too_close_to_tell": 5}, "mean_difference": 1.19, "mean_absolute_difference_as_percent_of_the_mean_size": 6.7, "mean_absolute_difference_in_changes_between_members_as_percent_of_their_mean_size": 4.8}, "r²SCAN with spin–orbit coupling against r²SCAN": {"on_each_member's_sign": {"agree": 10, "disagree": 0}, "on_each_pair's_order": {"agree": 40, "disagree": 0, "too_close_to_tell": 5}, "mean_difference": 0.06, "mean_absolute_difference_as_percent_of_the_mean_size": 0.3, "mean_absolute_difference_in_changes_between_members_as_percent_of_their_mean_size": 1.0}}}]}